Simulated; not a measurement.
{"formula": "Y6MnTe2", "space_group": "P-62m", "property": "magnetic moments under pressure", "method": {"name": "r²SCAN+rVV10, from cells of slightly less and more volume with the shape and atoms relaxed, at 0 K", "program": "dft", "known_error": "In our tests of r²SCAN on three strongly magnetic metals, the net moment's fall with pressure was within 12% of the measured one in two of them, but three times too small in YFe₂, and in 29 crystals whose d ln m/d ln V was 1 or more, another meta-GGA found no magnetic order in half, and typically differed by a factor of two in the rest."}, "notes": ["The values leave out spin–orbit coupling.", "The remaining notes are on the crystal's structure and ground state.", "r²SCAN+rVV10 can give a metal moments that are too large, or that the real one lacks, and can choose the wrong order."], "values": {"log_moment_slope_with_log_volume": 0.4, "hydrostatic_bulk_modulus_GPa": 56.5}, "structure": {"cell": {"a": 8.266, "c": 4.18}, "sites": [["Y", "3f", 0.3978, 0, 0], ["Y", "3g", 0.758, 0, 0.5], ["Mn", "1a", 0, 0, 0], ["Te", "2d", "1/3", "2/3", 0.5]], "relaxed_in": "r²SCAN+rVV10", "starting_structure": "a calculated one, made by putting other elements into a structure from the Materials Project or the Crystallography Open Database and relaxing it with the learned potential PET-OMat"}, "ground_state": {"method": "r²SCAN+rVV10", "program": "dft", "energy_above_hull_meV_per_atom": 5, "magnetic_order": "ferrimagnetic"}, "notes_on_the_results": {"notes": ["With 2% less and more volume (steps of 0.02 in ln V), and the shape and atoms relaxed, in the same magnetic order, the pressure changes by +1.18 and −1.08 GPa, which is a bulk modulus of 56.5 GPa. Each 1% of volume changes a by 0.28% and c by 0.44%.", "The integral of the spin density's size, which is 0.80 μB per atom, changes by −0.86% when squeezed and by +0.76% when stretched, so d ln m/d ln V is 0.40. The net moment changes by −0.038 and +0.041 μB per formula unit."]}, "run_times": {"this_property": ["r²SCAN+rVV10 relaxation in a fixed cell, 5 runs (9 atoms, 432 k-points, spin-polarised): from 30 s (2 steps) to 51 s (3 steps) on 16 vCPUs, summing to 3.5 min."]}}